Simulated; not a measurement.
{"formula": "TmAgSe2", "space_group": "P2_12_12_1", "property": "self-trapping of a carrier as a small polaron", "of": {"carrier": "hole"}, "method": {"name": "r²SCAN supercell at one k-point, searched from several distortions in PBEsol, with the carrier's self-interaction avoided by taking its energy from an orbital of the distorted, neutral cell and its forces from a run with a twentieth of it", "program": "VASP 6.6.1, with our DFT code for the permittivities", "known_error": "In 34 cases in oxides and halides, of which only three were free holes, it agreed with measurement on whether a carrier traps itself."}, "notes": ["The remaining notes are on the crystal's structure and ground state.", "Tm is calculated as trivalent, with its 4f electrons held in the core, so their moment and levels are left out. Its PAW file is pslibrary's, regenerated with an added f projector that was set by agreement with VASP.", "Tm's empty 4f level may really lie below the conduction band, and narrow the gap.", "r²SCAN puts Cu's and Ag's filled d levels too high, so such a compound's gap is typically 0.6 to 1.1 eV too narrow, and can close."], "structure": {"cell": {"a": 4.169, "b": 6.803, "c": 13.614}, "sites": [["Ag", "4a", 0.0122, 0.208, 0.3761], ["Tm", "4a", 0.2275, 0.7098, 0.3715], ["Se", "4a", 0.2271, 0.585, 0.7258], ["Se", "4a", 0.2324, 0.9846, 0.5276]], "relaxed_in": "r²SCAN", "starting_structure": "a calculated one from the Materials Project"}, "values": {"trapping_energy_eV": 0.0}, "ground_state": {"method": "r²SCAN", "program": "our DFT code", "energy_above_hull_meV_per_atom": 5, "magnetic_order_without_4f_moments": "none"}, "notes_on_the_results": {"notes": ["The supercell has 64 atoms, and its images lie 10.8 Å apart. In that cell, at one mean-value k-point, away from Γ, VASP relaxed five starting distortions with PBEsol, in which none bound the hole, and then the likeliest of them with r²SCAN. In r²SCAN, at that k-point, the undistorted cell's highest filled orbital is 59% on Se, 35% on Ag and 6% on Tm, counting only what lies within spheres about the atoms.", "No self-trapped hole was found. From the likeliest starting structure it spread too far to count as localised in both functionals, even when the forces that it exerts on the atoms were artificially increased. So the trapping energy is given as 0. A large polaron, wider than the cell, isn't ruled out.", "A starting distortion around a single atom was calculated for Se and Ag, and for no other element. The 4f shell of Tm is frozen, so the hole can't go into it here. If it does in the real crystal, it is trapped more deeply.", "The remaining notes are on the crystal's structure and ground state.", "The crystal lies 5 meV per atom above another structure of this formula, one built by analogy with a form of TmAgTe₂, in space group P-42_1m."]}, "run_times": {"this_property": ["Our DFT code, r²SCAN single point (16 atoms, 24 k-points): 23 s on 4 vCPUs (AMD EPYC).", "Our DFT code, r²SCAN DFPT Γ-point phonons, permittivity and Born charges with their ground state (16 atoms, 48 k-points, 960-point k-mesh for the field's response in a reduced basis): 4.7 min on one H100 GPU.", "pydefect, finite-size charge corrections: 3 s on 4 vCPUs (AMD EPYC)."]}}